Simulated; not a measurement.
{"material": "amorphous SiO₂/largely crystalline HfO₂ with an oxide layer of 75% Ta and 25% Mg", "family": "dipole layers between amorphous silica and largely crystalline hafnia", "design": {"dopant": "Mg", "codopant": "Ta", "share": 75}, "added_cations_1e14_per_cm2": {"Mg": 1.81, "Ta": 5.44}, "method": "Learned potentials made this structure. NEP89 quenched the two films, and PET-MAD relaxed them, and then, with every mass set to 25 u, melted the middle of the stack at 5000 K, held it at 3200 K for 4.5 ps, cooled it to 1400 K in 9 ps and then to 100 K, and relaxed it. r²SCAN at 500 eV (PAW, Γ point, dipole correction) then relaxed it for up to 12 steps, towards 0.12 eV/Å. Atoms tagged 0 stayed where the potentials put them, and those tagged 2 moved as one body. The undoped stacks' and crystalline oxides' values were calculated beforehand in the DFT code, with the same PAW files. A threshold shift is the vacuum step of a blank, which is the same stack with a layer of HfO₂, less this stack's.", "check_against_measurements": "This method missed its check: for six elements, differences between mean shifts were 0.32 V off, where 0.25 was allowed and predicting no change gives 0.44. That supports a large change's direction, and not its size. The other quantities are unchecked.", "limits": "There is no silicon channel, gate metal or fixed charge, and the layer was put at the interface by hand. The potentials have no explicit long-range electrostatics. PET-MAD's energies favour large dipoles more than r²SCAN's do, so it probably exaggerates differences between layers. The slab's free faces can set its gap. The melt's height is fixed by an assumed volume for each oxide, which the added thickness mostly repeats.", "note": "This is one small glass. Its step scatters from glass to glass by 0.6 to 1.2 V, depending on the layer, so only the mean of many is a prediction. A state's shares are as the DFT code divides it among the atoms, and another division would give other shares.", "zero_of_the_shifts": "The blank only adds HfO₂ to HfO₂, which should shift nothing, yet its vacuum step lies 0.26 ± 0.05 V from that of the stack with no layer, for an unknown cause. So the zero of these shifts is unsure by about that much, and those from the blank were mostly more negative than the measured ones. This layer's mean shift is negative from the blank and positive from the stack with no layer, so the calculation doesn't show which way it moves a threshold.", "threshold_shift_of_all_cells_V": {"mean": -0.148, "standard_error": 0.067, "cells": 127, "mean_from_the_stack_with_no_layer": 0.116}, "r2SCAN": {"vacuum_step_hafnia_less_silica_eV": -1.808, "slab_gap_eV": 3.694, "highest_filled_state_shares": {"O": 0.94, "Si": 0.05, "Hf": 0.0, "Mg": 0.01, "Ta": 0.0}, "lowest_empty_state_shares": {"O": 0.34, "Si": 0.0, "Hf": 0.1, "Mg": 0.0, "Ta": 0.56}, "threshold_shift_V": 0.518, "largest_force_left_eV_per_angstrom": 0.089, "dopants": {"Mg": {"effective_coordination_number": 3.84, "oxygen_bond_angstrom": 1.972, "share_of_its_oxygens_on_Si": 0.29, "share_of_its_oxygens_on_Hf": 0.43}, "Ta": {"effective_coordination_number": 4.95, "oxygen_bond_angstrom": 1.944, "share_of_its_oxygens_on_Si": 0.08, "share_of_its_oxygens_on_Hf": 0.68}}, "Si_O_Si_bridges": 46, "oxygens_on_one_Si": 4, "O_O_bonds": 0}, "structure_from_the_learned_potentials": {"cell_angstrom": [10.5, 10.5, 30.0], "elements": "O Si O Si O O O Si Si Si Si O O O O O O O Si O O O O O O O O Si Si O O O Si Si Si Si O O O O O Si O Si Si O O Si O O O Si Si Si O O Si O O O O O O O O O O Si Si O O Si O O O Hf Hf O O O O Hf Hf O O Hf O O O Hf Hf O Hf O O O O O O Hf Hf Hf O Hf Hf O O O O O O O O O Hf Hf Hf O O O O Hf Hf O O O Hf O O Hf O Hf Hf O Hf O O O O Hf O O O O Mg O O O O O O O O O O Ta O O O O Ta O O Mg Ta Ta Ta O Ta", "tags": "0001110010001000011100110010001011000011000011100001111111001111101111101221112211222212211111211122221112111111111222212222221111212121221222221111111111111111111111111", "positions_angstrom": [[5.39, 8.342, 6.108], [2.246, 3.444, 6.192], [2.34, 6.485, 8.176], [2.537, 9.083, 11.691], [8.954, 5.461, 10.743], [6.379, 9.375, 12.888], [1.194, 2.421, 5.474], [0.856, 8.887, 6.69], [7.703, 4.552, 10.358], [4.861, 2.137, 6.806], [2.404, 6.354, 6.547], [0.125, 1.775, 7.799], [9.757, 8.997, 10.538], [1.341, 10.381, 6.253], [5.27, 7.155, 8.424], [6.27, 3.005, 6.818], [5.158, 4.375, 8.667], [3.076, 3.999, 10.138], [1.759, 1.402, 11.507], [5.71, 6.815, 12.936], [3.773, 2.955, 5.899], [7.704, 4.504, 8.702], [9.011, 9.78, 12.946], [4.208, 4.744, 12.506], [3.962, 6.274, 6.178], [1.108, 8.76, 8.288], [2.453, 8.081, 10.416], [6.443, 4.4, 7.671], [5.823, 9.786, 6.722], [7.312, 9.922, 6.133], [7.639, 10.437, 10.768], [1.628, 7.661, 5.952], [5.757, 5.258, 12.446], [7.678, 2.947, 12.86], [0.986, 2.712, 8.779], [5.941, 8.342, 9.279], [6.418, 5.698, 6.679], [5.719, 9.681, 8.35], [2.785, 0.125, 11.342], [1.084, 9.113, 12.441], [4.353, 1.982, 8.358], [0.433, 1.247, 6.296], [5.031, 0.62, 6.248], [8.786, 10.09, 6.686], [10.038, 8.727, 12.122], [5.303, 8.364, 10.736], [3.758, 8.666, 12.722], [1.553, 7.498, 9.19], [9.752, 8.802, 6.422], [9.444, 0.815, 5.834], [1.853, 4.984, 5.857], [3.661, 3.524, 11.614], [0.0, 5.173, 10.422], [5.305, 8.284, 12.352], [0.418, 1.192, 12.28], [9.237, 0.794, 16.288], [7.54, 10.4, 12.391], [4.921, 2.725, 10.865], [0.121, 3.906, 9.427], [8.699, 10.322, 8.301], [7.557, 8.197, 9.386], [6.374, 5.291, 10.939], [6.614, 4.143, 13.278], [0.401, 6.583, 9.771], [1.576, 1.799, 9.943], [2.088, 3.343, 7.791], [0.795, 4.952, 11.82], [8.462, 9.519, 9.697], [4.338, 3.22, 9.398], [7.948, 3.192, 11.256], [0.717, 2.005, 15.122], [5.295, 6.881, 6.822], [3.617, 0.643, 20.813], [7.755, 0.581, 24.522], [7.427, 9.331, 22.708], [5.161, 5.85, 20.211], [4.969, 8.332, 17.578], [0.705, 7.576, 20.91], [10.196, 0.586, 24.471], [4.898, 9.338, 22.512], [1.938, 0.399, 17.252], [9.948, 2.255, 20.378], [1.064, 4.081, 22.997], [2.504, 4.08, 24.524], [4.945, 7.586, 24.47], [8.9, 5.831, 24.097], [3.685, 9.464, 18.873], [7.755, 4.081, 24.526], [2.177, 2.331, 22.709], [4.932, 9.471, 20.464], [7.635, 4.004, 18.764], [6.819, 5.907, 19.06], [9.293, 2.767, 15.911], [6.153, 0.601, 20.673], [2.505, 0.58, 24.523], [8.806, 2.125, 18.665], [5.685, 0.27, 17.337], [0.794, 0.564, 20.906], [7.427, 2.333, 22.71], [3.649, 5.831, 24.098], [3.65, 9.33, 24.097], [6.314, 4.083, 22.998], [8.758, 7.582, 20.177], [7.372, 0.607, 18.898], [9.926, 9.28, 20.405], [2.177, 9.331, 22.709], [0.927, 4.146, 20.84], [5.66, 7.608, 20.992], [8.687, 9.525, 18.402], [8.764, 0.508, 20.535], [10.08, 5.823, 15.071], [6.061, 4.042, 20.84], [1.87, 4.477, 14.37], [0.712, 9.507, 15.206], [4.84, 2.342, 20.303], [1.064, 0.581, 22.998], [8.901, 2.332, 24.099], [10.196, 4.087, 24.467], [10.15, 2.338, 22.513], [9.598, 7.814, 17.003], [7.755, 7.581, 24.523], [1.065, 7.582, 22.995], [8.9, 9.331, 24.098], [2.504, 7.58, 24.521], [10.149, 9.34, 22.511], [10.148, 5.84, 22.512], [2.172, 0.422, 19.362], [4.33, 6.8, 18.642], [0.33, 3.984, 16.694], [10.156, 5.892, 20.351], [2.177, 5.83, 22.709], [10.452, 9.853, 16.954], [6.314, 7.581, 22.997], [3.709, 1.737, 18.551], [6.314, 0.581, 22.997], [0.716, 9.504, 18.892], [7.427, 5.83, 22.711], [10.196, 7.586, 24.468], [3.656, 4.15, 20.026], [3.65, 2.33, 24.099], [4.899, 2.337, 22.515], [4.945, 4.085, 24.47], [4.946, 0.583, 24.469], [4.898, 5.84, 22.513], [2.291, 8.355, 15.154], [6.372, 8.986, 19.028], [6.727, 7.594, 16.911], [2.773, 4.003, 17.308], [2.008, 7.037, 13.746], [9.91, 7.225, 12.681], [2.65, 2.531, 12.336], [6.294, 2.443, 18.876], [3.574, 2.003, 15.6], [8.837, 3.028, 13.995], [8.952, 4.098, 20.338], [3.872, 0.653, 16.874], [7.216, 1.368, 12.969], [7.925, 3.842, 16.831], [9.159, 5.86, 18.338], [1.647, 7.034, 16.553], [8.015, 7.579, 18.275], [1.081, 5.618, 18.786], [1.122, 2.313, 19.086], [0.096, 0.441, 13.987], [0.14, 6.11, 16.86], [2.053, 4.003, 19.033], [1.993, 3.224, 15.658], [3.831, 9.272, 16.12], [0.663, 5.926, 13.478]]}, "structure_after_r2SCAN": {"cell_angstrom": [10.5, 10.5, 30.0], "elements": "O Si O Si O O O Si Si Si Si O O O O O O O Si O O O O O O O O Si Si O O O Si Si Si Si O O O O O Si O Si Si O O Si O O O Si Si Si O O Si O O O O O O O O O O Si Si O O Si O O O Hf Hf O O O O Hf Hf O O Hf O O O Hf Hf O Hf O O O O O O Hf Hf Hf O Hf Hf O O O O O O O O O Hf Hf Hf O O O O Hf Hf O O O Hf O O Hf O Hf Hf O Hf O O O O Hf O O O O Mg O O O O O O O O O O Ta O O O O Ta O O Mg Ta Ta Ta O Ta", "tags": "0001110010001000011100110010001011000011000011100001111111001111101111101221112211222212211111211122221112111111111222212222221111212121221222221111111111111111111111111", "positions_angstrom": [[5.39, 8.342, 6.108], [2.246, 3.444, 6.192], [2.34, 6.485, 8.176], [2.473, 9.084, 11.723], [8.937, 5.442, 10.758], [6.3, 9.376, 12.877], [1.194, 2.421, 5.474], [0.856, 8.887, 6.69], [7.671, 4.568, 10.353], [4.861, 2.137, 6.806], [2.404, 6.354, 6.547], [0.125, 1.775, 7.799], [9.744, 9.056, 10.537], [1.341, 10.381, 6.253], [5.27, 7.155, 8.424], [6.27, 3.005, 6.818], [5.158, 4.375, 8.667], [3.032, 4.001, 10.085], [1.711, 1.415, 11.516], [5.667, 6.823, 12.928], [3.773, 2.955, 5.899], [7.704, 4.504, 8.702], [8.914, 9.834, 12.905], [4.101, 4.826, 12.424], [3.962, 6.274, 6.178], [1.108, 8.76, 8.288], [2.391, 8.077, 10.452], [6.443, 4.4, 7.671], [5.823, 9.786, 6.722], [7.312, 9.922, 6.133], [7.564, 10.438, 10.729], [1.628, 7.661, 5.952], [5.664, 5.287, 12.395], [7.506, 2.939, 12.821], [0.986, 2.712, 8.779], [5.941, 8.342, 9.279], [6.418, 5.698, 6.679], [5.719, 9.681, 8.35], [2.727, 0.127, 11.392], [1.023, 9.11, 12.491], [4.353, 1.982, 8.358], [0.433, 1.247, 6.296], [5.031, 0.62, 6.248], [8.786, 10.09, 6.686], [9.972, 8.778, 12.121], [5.271, 8.36, 10.722], [3.695, 8.623, 12.711], [1.553, 7.498, 9.19], [9.752, 8.802, 6.422], [9.444, 0.815, 5.834], [1.853, 4.984, 5.857], [3.58, 3.562, 11.579], [-0.017, 5.191, 10.397], [5.241, 8.277, 12.335], [0.368, 1.22, 12.293], [8.71, 0.779, 16.356], [7.431, 10.405, 12.344], [4.869, 2.76, 10.88], [0.121, 3.906, 9.427], [8.699, 10.322, 8.301], [7.556, 8.19, 9.397], [6.346, 5.33, 10.918], [6.444, 4.126, 13.231], [0.356, 6.593, 9.714], [1.554, 1.783, 9.944], [2.088, 3.343, 7.791], [0.77, 5.032, 11.81], [8.44, 9.53, 9.688], [4.323, 3.225, 9.39], [7.86, 3.197, 11.243], [0.282, 1.979, 15.255], [5.295, 6.881, 6.822], [3.03, 0.638, 20.83], [7.124, 0.603, 24.531], [6.796, 9.353, 22.718], [4.593, 5.854, 20.238], [4.392, 8.247, 17.608], [0.098, 7.601, 20.917], [9.565, 0.608, 24.48], [4.267, 9.36, 22.521], [1.43, 0.395, 17.277], [9.368, 2.28, 20.377], [0.433, 4.103, 23.006], [1.873, 4.102, 24.533], [4.314, 7.608, 24.48], [8.27, 5.853, 24.106], [3.155, 9.499, 18.842], [7.124, 4.103, 24.535], [1.546, 2.353, 22.719], [4.367, 9.49, 20.462], [7.101, 4.042, 18.684], [6.246, 5.908, 19.063], [8.845, 2.744, 15.964], [5.57, 0.619, 20.645], [1.874, 0.602, 24.532], [8.27, 2.16, 18.635], [5.211, 0.354, 17.386], [0.198, 0.586, 20.91], [6.796, 2.355, 22.719], [3.018, 5.853, 24.108], [3.019, 9.352, 24.106], [5.683, 4.105, 23.008], [8.175, 7.583, 20.161], [6.82, 0.652, 18.861], [9.327, 9.304, 20.4], [1.546, 9.353, 22.718], [0.328, 4.165, 20.852], [5.071, 7.624, 20.997], [8.115, 9.528, 18.42], [8.175, 0.549, 20.527], [9.765, 5.902, 15.014], [5.449, 4.062, 20.883], [1.507, 4.423, 14.391], [0.237, 9.533, 15.209], [4.281, 2.365, 20.317], [0.433, 0.603, 23.007], [8.27, 2.354, 24.108], [9.565, 4.109, 24.477], [9.519, 2.36, 22.522], [9.026, 7.839, 16.968], [7.124, 7.603, 24.532], [0.434, 7.604, 23.004], [8.269, 9.353, 24.107], [1.874, 7.602, 24.531], [9.518, 9.362, 22.521], [9.517, 5.862, 22.521], [1.602, 0.441, 19.377], [3.718, 6.751, 18.67], [-0.167, 4.033, 16.697], [9.553, 5.921, 20.346], [1.546, 5.852, 22.718], [9.928, 9.832, 16.945], [5.683, 7.603, 23.007], [3.168, 1.755, 18.589], [5.683, 0.603, 23.006], [0.144, 9.527, 18.907], [6.796, 5.852, 22.72], [9.565, 7.608, 24.477], [3.061, 4.166, 20.073], [3.019, 2.352, 24.108], [4.268, 2.359, 22.524], [4.314, 4.107, 24.479], [4.315, 0.605, 24.479], [4.267, 5.862, 22.523], [1.796, 8.384, 15.25], [5.785, 8.945, 19.011], [6.148, 7.553, 16.898], [2.268, 4.045, 17.371], [1.806, 7.016, 13.879], [9.779, 7.275, 12.647], [2.588, 2.566, 12.321], [5.755, 2.509, 18.901], [3.103, 1.997, 15.668], [8.609, 3.008, 14.009], [8.368, 4.128, 20.306], [3.383, 0.645, 16.943], [7.056, 1.362, 12.909], [7.424, 3.849, 16.763], [8.587, 5.879, 18.289], [1.111, 7.145, 16.68], [7.441, 7.594, 18.251], [0.488, 5.639, 18.8], [0.564, 2.334, 19.094], [-0.147, 0.523, 13.964], [-0.379, 6.157, 16.852], [1.474, 4.036, 19.072], [1.553, 3.231, 15.735], [3.35, 9.282, 16.154], [0.462, 5.947, 13.482]]}, "run_times": ["melt and quench of 2 cells with the learned potential PET-MAD, 64 runs (169 atoms): 2,224 to 4,476 s each on 4 vCPUs (AMD EPYC, Intel Xeon).", "r²SCAN relaxation, 128 runs (169 atoms): 119 to 1,225 s each on 16 vCPUs (AMD EPYC, Intel Xeon).", "HSE06 single point, 4 runs (169 atoms): 440 to 830 s each on 16 vCPUs (AMD EPYC, Intel Xeon)."]}